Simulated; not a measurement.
{"formula": "CaLa2Cu2O7", "space_group": "I4/mmm", "property": "band gap", "method": {"name": "HSE06, without phonons or spin–orbit coupling", "program": "dft", "known_error": "In our tests on nine magnetic oxides of copper, HSE06's gap was always wider than the measured one, by 1.4 eV on average."}, "notes": ["Whether the gap is direct is judged in the zone of the magnetic cell, which is twice as large as the crystal's primitive cell and folds its bands.", "HSE06 can hold up moments and open a false gap in a compound of more than divalent copper that is really a metal.", "The remaining notes are on the crystal's structure and ground state.", "r²SCAN can choose the wrong magnetic order, or give one to a crystal that really has none."], "values": {"band_gap_eV": 1.64, "gap_type": "indirect", "least_direct_gap_eV": 2.14, "sizes_of_the_largest_moments_within_atomic_spheres_μB": {"Cu": 0.96}}, "structure": {"cell": {"a": 3.813, "c": 20.207}, "sites": [["Ca", "2a", 0, 0, 0], ["La", "4e", 0, 0, 0.1781], ["Cu", "4e", 0, 0, 0.4063], ["O", "2b", 0, 0, 0.5], ["O", "4e", 0, 0, 0.2977], ["O", "8g", 0, 0.5, 0.0979]], "relaxed_in": "r²SCAN", "starting_structure": "a calculated one from the Alexandria database"}, "ground_state": {"method": "r²SCAN", "program": "dft", "energy_above_hull_meV_per_atom": 70, "band_gap_eV": 0.22, "magnetic_order": "antiferromagnetic"}, "run_times": {"this_property": ["HSE06 single point with band energies, 3 runs (24 atoms, 36 k-points, spin-polarised): from 73 s (bands at 8 k-points) to 89 s (bands at 9 k-points) on 16 vCPUs (AMD EPYC), summing to 3.9 min."]}}